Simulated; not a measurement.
{"step": "CH3OH* → CH3* + OH*", "face": "hexagonal MoSi₂(10-11)", "about": "Part of a network of reactions for the thermal atomic layer deposition of MoSi2 on itself. The slab was cut from the crystal at rev-vdW-DF2's lattice (a = 4.612, c = 6.600 Å), and is 6.8 Å thick, with its lowest 45% of atoms held and Si outermost. In rev-vdW-DF2 it had the lowest surface energy, by only 0.7%, of 24 endings of 6 low-index faces that aren't polar, each in its smallest cell, at chemical potentials midway between those of the film's equilibria with its two neighbouring solids. In rev-vdW-DF2's tests of this slab with Cl, CO and an adatom, a finer k-mesh than the energies' moved an energy of adsorption by up to 0.02 eV (1.5%), a wider cell (where the site was the same) by 0.02 eV (1.3%), and more held layers by 0.03 eV (2.0%), where the percentages are of those energies' mean size. The solid MoSi2 of a cycle's reactions is the usual form, against which this one's static energy is +0.028 eV an atom in rev-vdW-DF2. The film is taken to be this form of the crystal, though it may grow in another, or be amorphous.", "method": "Plane-wave PAW DFT in our DFT code. rev-vdW-DF2 made the structures and vibrations, from starts that learned potentials proposed, and r²SCAN+rVV10, optB88-vdW and RPBE are single points on those structures. optB88-vdW is close kin to rev-vdW-DF2, so their agreement shows little, and RPBE has no dispersion, so it binds large fragments too weakly. A star marks what is adsorbed. Each fragment is alone in its cell on a clean face, where a film that grows is crowded and rough. Energies are electronic, with no zero-point energy unless they say so. The slab is Mo18Si42, with its lowest 27 atoms held, in a cell of 1.07 nm² by 22.5 Å, with a dipole correction. Its k-mesh is 2×2 shifted for structures and 3×3 for energies, which are extrapolated from a Gaussian smearing of 0.2 eV. Each energy had a search for lower electronic states. rev-vdW-DF2's also tested for a magnet, and the other methods have spin only where it found one. Wavenumbers are with the slab held still, so by the reduced mass the stretch of a bond to one of its atoms is too low, by up to about half where that atom is much the lighter. Reactants and products are each at their lowest found, and apart, from runs that aren't among those timed here. Free molecules and solids were relaxed in rev-vdW-DF2 too, in cells and meshes of their own, and each method has one cutoff for them and the slab. Atoms count as bonded within 1.22 times the sum of their covalent radii plus 0.1 Å, and hollows of different stacking aren't told apart.", "search": "The learned potential PET-MAD began 18 scans and 40 guesses with the bonds half made, and refined the lowest, which it also tried at 24 other places. Another learned potential climbed from 32 copies of the lowest tops. DFT tried 4 of the lowest paths, and a lower one may exist. Moves between sites and conformers are taken to be faster than the step. One calculator jumped between all these structures, which is the likely cause of any warning on its trajectory's energy.", "known_errors": ["Against 15 barriers of small molecules on Ru, Rh, Ir and NiAl, derived from measurements (three are those of functionals that match molecular beams, one of them RPBE), the mean absolute error was 0.41 eV (46% of the mean size) in rev-vdW-DF2, 0.50 (55%) in r²SCAN+rVV10, 0.35 (39%) in optB88-vdW and 0.16 (18%) in RPBE. On average rev-vdW-DF2 put the 7 from the gas 0.56 eV (77%) too low, the 5 splittings on the surface 0.29 eV (31%) too low and the 3 recombinations 0.28 eV (22%) too high. In rev-vdW-DF2, 29 differences between them of over 0.2 eV (0.87 on average) were 58% off, and 86% had the right sign. So rev-vdW-DF2 missed our pass mark (0.2 eV and 25%, with differences under 50% off and 85% right in sign). RPBE met it. Trends between faces are barely tested. No measured case had a halogen, a precursor or a large ligand, or was on Mo or a silicide.", "A random 162 steps were searched again on PET-MAD alone, about three times as hard and from another seed. In rev-vdW-DF2 its top was over 0.1 eV lower (about 14% of a typical barrier) in 24, and that much higher in 11. Only 10 of the lower ones were converged saddles that lead to the products, and those were at most 0.5 eV lower.", "As a test of the program alone, VASP made r²SCAN+rVV10 single points on the same structures for 1099 steps of smaller fragments without spin. Its barriers differed from our DFT code's by a mean 0.004 eV (0.6% of their mean size), and by at most 0.03."], "outcome": "The top is a saddle that was converged on DFT's forces, with a negative curvature along its mode. DFT relaxations from its two sides gave the structures before and after it. Those could stop at 0.05 eV/Å, so either may be a shelf and no true minimum.", "top_above_the_reactants_eV": {"rev-vdW-DF2": 0.94, "r²SCAN+rVV10": 0.77, "optB88-vdW": 0.84, "RPBE": 0.96, "range": "0.19 eV, 22% of their mean size (0.17 eV without RPBE)"}, "top_above_the_free_molecule_eV": {"rev-vdW-DF2": 0.31, "r²SCAN+rVV10": 0.04, "optB88-vdW": 0.21, "RPBE": 0.91, "range": "0.87 eV, 237% of their mean size (0.27 eV without RPBE)", "signs": "agree"}, "reaction_energy_eV": {"rev-vdW-DF2": -1.72, "r²SCAN+rVV10": -1.99, "optB88-vdW": -1.76, "RPBE": -1.62, "range": "0.37 eV, 21% of their mean size (0.27 eV without RPBE)", "signs": "agree"}, "rates": {"about": "By transition-state theory, at kT/h over the highest in free energy of the top and the two sides, with no tunnelling, diffusion or count of equivalent paths. Where two fragments meet, a constant is per site, and is to be multiplied by both coverages. The adsorbate's atoms vibrate harmonically on a rigid slab, with imaginary modes and those under 50 cm⁻¹ raised to that, which understates the entropy of what is loosely bound.", "°C": [200, 300, 400], "forward": {"rev-vdW-DF2_zero_point_change_to_the_top_eV": -0.16, "rev-vdW-DF2_prefactor_over_the_top_at_300_°C_per_s": "3.7e+13", "log10_rate_constant_per_s": {"rev-vdW-DF2": [5.1, 6.7, 7.8], "r²SCAN+rVV10": [6.9, 8.2, 9.1], "optB88-vdW": [6.2, 7.6, 8.6], "RPBE": [4.9, 6.6, 7.7], "range": [2.0, 1.6, 1.4], "range_without_RPBE": [1.8, 1.5, 1.3]}}, "backward": {"rev-vdW-DF2_zero_point_change_to_the_top_eV": -0.08, "rev-vdW-DF2_prefactor_over_the_top_at_300_°C_per_s": "1.0e+14", "log10_rate_constant_per_s": {"rev-vdW-DF2": [-13.5, -8.6, -5.2], "r²SCAN+rVV10": [-14.7, -9.6, -6.0], "optB88-vdW": [-12.9, -8.2, -4.8], "RPBE": [-12.7, -8.0, -4.6], "range": [2.0, 1.6, 1.4], "range_without_RPBE": [1.8, 1.4, 1.2]}}, "from_the_gas": {"about": "Of an ideal gas that is trapped at every collision, and then either leaves or takes this step, on 15 sites a nm².", "collisions_per_site_and_s_at_10_Pa": [14000.0, 13000.0, 12000.0], "log10_chance_per_collision": {"rev-vdW-DF2": [-5.3, -4.7, -4.2], "r²SCAN+rVV10": [-2.4, -2.3, -2.2], "optB88-vdW": [-4.2, -3.8, -3.5], "RPBE": [-11.7, -10.0, -8.8], "range": [9.3, 7.7, 6.6], "range_without_RPBE": [2.9, 2.4, 2.0]}}}, "in_rev-vdW-DF2": {"apart": {"CH3OH*": "O to 1 Si", "CH3*": "C to 1 Si", "OH*": "O to 1 Mo and 1 Si"}, "along_the_path": {"before": {"eV_against_the_top_on_the_structures_mesh": -0.94, "parting_C1–O5_Å": 1.46, "bonded": "O to 1 Mo"}, "top": {"eV_against_the_top_on_the_structures_mesh": 0.0, "parting_C1–O5_Å": 2.23, "bonded": "O to 1 Mo and 1 Si"}, "after": {"eV_against_the_top_on_the_structures_mesh": -2.69, "parting_C1–O5_Å": 2.82, "bonded": "C to 1 Si; O to 1 Mo and 1 Si"}}, "at_the_top": {"bonds_to_the_slab_Å": {"O5–Si(s)": [1.82], "O5–Mo(s)": [2.31]}, "own_bonds_Å": {"C1–H2": 1.09, "C1–H3": 1.09, "C1–H4": 1.09, "O5–H6": 0.99}, "bader_charge_e": -0.63, "bader_charges_e": {"C1": -0.03, "H2": 0.04, "H3": 0.05, "H4": 0.05, "O5": -1.29, "H6": 0.55}, "work_function_eV": {"clean": 5.07, "with_it": 4.61}, "d_band_centre_of_the_bonded_atoms_when_clean_eV": -0.1, "moment_of_the_cell_μB": 0.74, "largest_move_of_a_slab_atom_Å": 0.56, "wavenumbers_cm-1": "142i 36 60 66 209 260 402 504 523 658 835 894 1356 1361 3025 3205 3209 3319", "structure_Å": "C1 0.00 0.00 2.78; H2 -0.53 -0.84 3.24; H3 1.08 0.05 2.84; H4 -0.55 0.90 2.53; O5 0.01 -0.71 0.67; H6 0.59 -1.51 0.78; Mo(s) 0.96 0.27 -1.20; Si(s) -1.63 -1.22 0.10"}}, "notes": ["The top's structure and vibrations were found without spin. Its single point has spin, which lowers it by 0.16 eV in rev-vdW-DF2.", "No barrier was sought between the gas and its adsorbed state."], "doubts": ["Some of these results are doubtful; see the notes after them."], "notes_on_the_results": {"doubts": ["The top has a force of 0.68 eV/Å in the run that gave its energy."]}, "run_times": ["a search for a fragment's poses with the learned potential PET-MAD (66 atoms): 167 s on 16 vCPUs (Intel Xeon).", "a search for a step's saddles with the learned potential PET-MAD (66 atoms): 1,060 s on 16 vCPUs (Intel Xeon).", "rev-vdW-DF2 search for a saddle and its ends in our DFT code, with the learned potential PET-MAD choosing the steps, 3 runs (66 atoms): 712 to 4,573 s each on 16 vCPUs (Intel Xeon).", "rev-vdW-DF2 relaxation of a slab in our DFT code (60 atoms): 35 s on 16 vCPUs (Intel Xeon).", "rev-vdW-DF2 single point on a slab in our DFT code, with a search for lower electronic states, 3 runs (60 to 66 atoms): 17 to 473 s each on 16 vCPUs (AMD EPYC, Intel Xeon).", "r²SCAN+rVV10 single point on a slab in our DFT code, with a search for lower electronic states, 2 runs (60 to 66 atoms): 61 to 182 s each on 16 vCPUs (AMD EPYC).", "optB88-vdW single point on a slab in our DFT code, with a search for lower electronic states, 2 runs (60 to 66 atoms): 101 to 377 s each on 16 vCPUs (Intel Xeon).", "RPBE single point on a slab in our DFT code, with a search for lower electronic states, 2 runs (60 to 66 atoms): 34 to 76 s each on 16 vCPUs (AMD EPYC, Intel Xeon).", "searches for saddles and their ends with a learned potential, and not DFT (66 atoms): 39 s on one shared H100.", "rev-vdW-DF2 force constants of an adsorbate by finite differences in our DFT code (66 atoms): 334 s on 16 vCPUs (AMD EPYC)."]}